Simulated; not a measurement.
{"formula": "CsTaV2O8", "space_group": "P2_1/m", "property": "band gap", "method": {"name": "HSE06, without phonons or spin–orbit coupling, but for the values that name the coupling", "program": "dft"}, "notes": ["HSE06's band edges were sought on its k-mesh, at points where the ground state's bands lie at or near their edges, and where its own levels pointed to a narrower gap. So a place that symmetry doesn't fix is usually taken from those bands, and is only rough.", "The change that spin–orbit coupling makes to the gap is from HSE06 made self-consistent with it.", "Coordinates of k are in the reciprocal axes of the conventional cell."], "structure": {"cell": {"a": 9.092, "b": 5.637, "c": 16.68, "beta": 105.85}, "sites": [["Cs", "2e", 0.0072, 0.25, 0.1092], ["Cs", "2e", 0.4666, 0.25, 0.3813], ["Ta", "2e", 0.5759, 0.25, 0.153], ["Ta", "2e", 0.9095, 0.25, 0.3487], ["V", "2e", 0.2084, 0.25, 0.5406], ["V", "2e", 0.292, 0.25, 0.9453], ["V", "2e", 0.6594, 0.25, 0.8387], ["V", "2e", 0.8921, 0.25, 0.7057], ["O", "2e", 0.1125, 0.25, 0.4364], ["O", "2e", 0.1185, 0.25, 0.9533], ["O", "2e", 0.3905, 0.25, 0.5494], ["O", "2e", 0.4188, 0.25, 0.0424], ["O", "2e", 0.7304, 0.25, 0.9378], ["O", "2e", 0.7216, 0.25, 0.2608], ["O", "2e", 0.7541, 0.25, 0.6219], ["O", "2e", 0.8168, 0.25, 0.7937], ["O", "4f", -0.0006, 0.0055, 0.2895], ["O", "4f", 0.1639, 0.5039, 0.5894], ["O", "4f", 0.3142, 0.5018, 0.888], ["O", "4f", 0.448, 0.0057, 0.1911]], "relaxed_in": "r²SCAN", "starting_structure": "a calculated one from the Materials Project"}, "values": {"band_gap_eV": 4.22, "gap_type": "indirect", "valence_top_at": "zone-boundary point k = (0.5, 0, −0.5)", "conduction_bottom_at": "zone-boundary point k = (0.5, 0.5, 0)", "least_direct_gap_eV": 4.27, "least_direct_gap_at": "near k = (0.46, 0.46, 0.18)", "band_gap_with_spin_orbit_eV": 4.22, "least_direct_gap_with_spin_orbit_eV": 4.27}, "ground_state": {"method": "r²SCAN", "program": "dft", "energy_above_hull_meV_per_atom": 5, "band_gap_eV": 3.13, "band_gap_with_spin_orbit_eV": 3.12, "magnetic_order": "none"}, "notes_on_the_results": {"notes": ["The remaining notes are on the crystal's structure and ground state.", "The crystal lies 5 meV per atom above another structure of this formula, one from Alexandria in space group P-3m1."], "on_the_method": {"known_error": "In our tests on 35 oxides of early transition metals to which it gave over 4 eV, HSE06's gap was always wider than the measured one, mostly an edge of absorption, by 1.0 eV on average."}}, "run_times": {"this_property": ["HSE06 single point with band energies, 2 runs (48 atoms): 27 s (6 k-points, bands at 2 k-points) and 54 s (8 k-points, bands at 6 k-points) on 32 vCPUs.", "HSE06+SOC single point with band energies (48 atoms, 6 k-points, bands at 2 k-points): 3.6 min on 32 vCPUs (Intel Xeon).", "Together these used 2.6 vCPU-hours."]}}